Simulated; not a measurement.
{"formula": "Na4EuSi2Se6", "space_group": "C2", "property": "magnetic ground state among collinear orders", "method": {"name": "r²SCAN+rVV10", "program": "dft", "known_error": "On compounds whose moments are Eu's in our tests, it told rightly whether a magnet has a net moment or is an antiferromagnet in 40 of 65, gave a net moment to 25 of the 51 antiferromagnets, and gave moments to all 6 that have no magnetic order. Its competing phases and elements may have used any of our builds. Put on one zero, their energies agreed within 0.13 meV per atom in nine of ten, but about one magnetic run in fifty ended in another state."}, "notes": ["The moments are spins alone, and a site's is that within a sphere whose radius is about 0.4 of its atom's shortest bond.", "r²SCAN can make the volume of a compound of divalent Eu 5% too small.", "r²SCAN puts europium's filled 4f states too high, so the real gap may be much wider than r²SCAN's."], "caution": "Some of these results are doubtful; see the notes after them.", "values": {"magnetic_order": "ferromagnetic", "kind_of_order_is_decided_in_this_method": false, "net_moment_μB_per_formula_unit": 7.0, "magnetisation_T": 0.25, "site_moments_μB": {"Eu": 6.87}, "list_of_orders": [{"order": "parallel spins", "energy_meV_per_magnetic_atom": 0}, {"order": "spins opposed in none of the Eu–Eu pairs at 7.02 Å and all at 7.86 Å", "energy_meV_per_magnetic_atom": 0.0}, {"order": "spins opposed in all of the Eu–Eu pairs at 7.02 Å and all at 7.86 Å", "energy_meV_per_magnetic_atom": 0.4}, {"order": "spins opposed in half of the Eu–Eu pairs at 7.02 Å and all at 7.86 Å", "energy_meV_per_magnetic_atom": 0.4}]}, "structure": {"cell": {"a": 7.035, "b": 12.141, "c": 7.861, "beta": 107.37}, "sites": [["Na", "2a", 0, 0, 0], ["Na", "2a", 0, 0.3259, 0], ["Na", "2a", 0, 0.674, 0], ["Na", "2b", 0, 0.1662, 0.5], ["Eu", "2b", 0, 0.8343, 0.5], ["Si", "4c", 0.0503, 0.5001, 0.6552], ["Se", "4c", 0.2271, 0.501, 0.2518], ["Se", "4c", 0.2381, 0.655, 0.7478], ["Se", "4c", 0.2357, 0.3444, 0.7473]], "relaxed_in": "r²SCAN+rVV10", "starting_structure": "a calculated one from the Alexandria database"}, "ground_state": {"method": "r²SCAN+rVV10", "program": "dft", "energy_above_hull_meV_per_atom": 0}, "notes_on_the_results": {"notes": ["By their coarse meshes of k-points, the list's energies can be several meV off.", "The magnetic order is undecided, since the lowest states are too close to rank with confidence. One of them has opposed spins and no net moment, and the values are for another. The spins lie 7.0 Å or more apart and hardly couple, so they would be paramagnetic at all but the lowest temperatures.", "This is the lowest state found from six collinear starts. The list's distances and energies, per Eu, are from rougher runs with fewer k-points, on the structure relaxed from parallel spins. With the full k-points, and relaxed only where that promised a gain, the best other state lies within 0.1 meV per Eu of it. In the rougher runs, an opposed order at +0.4 meV per Eu has a gap in r²SCAN+rVV10 that is 0.10 eV wider than parallel spins'. The list leaves out further states, from +0.4 up."]}}